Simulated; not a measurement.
{"step": "CH3C(CH3)N* → CH3C(CH2)N* + H*", "face": "NiAl(100)", "about": "Part of a network of reactions for the thermal atomic layer deposition of NiAl on itself. The slab was cut from the crystal at rev-vdW-DF2's lattice (a = 2.881 Å), and is 8.6 Å thick, with its lowest 57% of atoms held and Al outermost. In rev-vdW-DF2 its surface energy is 26% above that of the lowest face that was tried, (110), at chemical potentials midway between those of the film's equilibria with its two neighbouring solids. In rev-vdW-DF2's tests of this slab with Cl, CO and an adatom, a finer k-mesh than the energies' moved an energy of adsorption by up to 0.02 eV (1.4%), a wider cell (where the site was the same) by 0.007 eV (0.4%), and more held layers by 0.03 eV (1.9%), where the percentages are of those energies' mean size.", "method": "Plane-wave PAW DFT in our DFT code. rev-vdW-DF2 made the structures and vibrations, from starts that learned potentials proposed, and r²SCAN+rVV10, optB88-vdW and RPBE are single points on those structures. optB88-vdW is close kin to rev-vdW-DF2, so their agreement shows little, and RPBE has no dispersion, so it binds large fragments too weakly. A star marks what is adsorbed. Each fragment is alone in its cell on a clean face, where a film that grows is crowded and rough. Energies are electronic, with no zero-point energy unless they say so. The slab is Al48Ni36, with its lowest 48 atoms held, in a cell of 1.00 nm² by 27.5 Å, with a dipole correction. Its k-mesh is 2×2 shifted for structures and 3×3 shifted for energies, which are extrapolated from a Gaussian smearing of 0.2 eV. Each energy had a search for lower electronic states. rev-vdW-DF2's also tested for a magnet, and the other methods have spin only where it found one. Wavenumbers are with the slab held still, so by the reduced mass the stretch of a bond to one of its atoms is too low, by up to about half where that atom is much the lighter. Reactants and products are each at their lowest found, and apart, from runs that aren't among those timed here. Atoms count as bonded within 1.22 times the sum of their covalent radii plus 0.1 Å, and hollows of different stacking aren't told apart.", "search": "The learned potential PET-MAD began 18 scans and 40 guesses with the bonds half made, and refined the lowest, which it also tried at 24 other places. Another learned potential climbed from 32 copies of the lowest tops. DFT tried 1 of the lowest paths, and a lower one may exist. Moves between sites and conformers are taken to be faster than the step. One calculator jumped between all these structures, which is the likely cause of any warning on its trajectory's energy.", "known_errors": ["Against 15 barriers of small molecules on Ru, Rh, Ir and NiAl, derived from measurements (three are those of functionals that match molecular beams, one of them RPBE), the mean absolute error was 0.41 eV (46% of the mean size) in rev-vdW-DF2, 0.50 (55%) in r²SCAN+rVV10, 0.35 (39%) in optB88-vdW and 0.16 (18%) in RPBE. On average rev-vdW-DF2 put the 7 from the gas 0.56 eV (77%) too low, the 5 splittings on the surface 0.29 eV (31%) too low and the 3 recombinations 0.28 eV (22%) too high. In rev-vdW-DF2, 29 differences between them of over 0.2 eV (0.87 on average) were 58% off, and 86% had the right sign. So rev-vdW-DF2 missed our pass mark (0.2 eV and 25%, with differences under 50% off and 85% right in sign). RPBE met it. Trends between faces are barely tested. No measured case had a halogen, a precursor or a large ligand, or was on Mo or a silicide.", "A random 162 steps were searched again on PET-MAD alone, about three times as hard and from another seed. In rev-vdW-DF2 its top was over 0.1 eV lower (about 14% of a typical barrier) in 24, and that much higher in 11. Only 10 of the lower ones were converged saddles that lead to the products, and those were at most 0.5 eV lower.", "As a test of the program alone, VASP made r²SCAN+rVV10 single points on the same structures for 1099 steps of smaller fragments without spin. Its barriers differed from our DFT code's by a mean 0.004 eV (0.6% of their mean size), and by at most 0.03."], "outcome": "The top is a saddle that was converged on DFT's forces, with a negative curvature along its mode. DFT relaxations from its two sides gave the structures before and after it. Those could stop at 0.05 eV/Å, so either may be a shelf and no true minimum.", "top_above_the_reactants_eV": {"rev-vdW-DF2": 0.91, "r²SCAN+rVV10": 1.0, "optB88-vdW": 0.89, "RPBE": 1.12, "range": "0.23 eV, 23% of their mean size (0.11 eV without RPBE)"}, "reaction_energy_eV": {"rev-vdW-DF2": -0.44, "r²SCAN+rVV10": -0.51, "optB88-vdW": -0.49, "RPBE": -0.14, "range": "0.37 eV, 94% of their mean size (0.07 eV without RPBE)", "signs": "agree"}, "rates": {"about": "By transition-state theory, at kT/h over the highest in free energy of the top and the two sides, with no tunnelling, diffusion or count of equivalent paths. Where two fragments meet, a constant is per site, and is to be multiplied by both coverages. The adsorbate's atoms vibrate harmonically on a rigid slab, with imaginary modes and those under 50 cm⁻¹ raised to that, which understates the entropy of what is loosely bound.", "°C": [200, 300, 400], "forward": {"rev-vdW-DF2_zero_point_change_to_the_top_eV": -0.18, "rev-vdW-DF2_prefactor_over_the_top_at_300_°C_per_s": "3.0e+11", "log10_rate_constant_per_s": {"rev-vdW-DF2": [3.7, 5.1, 6.1], "r²SCAN+rVV10": [2.8, 4.3, 5.4], "optB88-vdW": [3.9, 5.2, 6.2], "RPBE": [1.5, 3.2, 4.5], "range": [2.4, 2.0, 1.7], "range_without_RPBE": [1.1, 0.9, 0.8]}}, "backward": {"rev-vdW-DF2_zero_point_change_to_the_top_eV": -0.05, "rev-vdW-DF2_prefactor_over_the_top_at_300_°C_per_s": "1.2e+13", "log10_rate_constant_per_s": {"rev-vdW-DF2": [-0.8, 1.7, 3.4], "r²SCAN+rVV10": [-2.5, 0.2, 2.2], "optB88-vdW": [-1.1, 1.4, 3.2], "RPBE": [0.1, 2.4, 4.1], "range": [2.6, 2.2, 1.9], "range_without_RPBE": [1.7, 1.5, 1.2]}}}, "in_rev-vdW-DF2": {"apart": {"CH3C(CH3)N*": "N to 2 Al", "CH3C(CH2)N*": "C to 1 Al; N to 2 Al", "H*": "H to 1 Al"}, "along_the_path": {"before": {"eV_against_the_top_on_the_structures_mesh": -0.93, "parting_C1–H2_Å": 1.1, "bonded": "N to 2 Al"}, "top": {"eV_against_the_top_on_the_structures_mesh": 0.0, "parting_C1–H2_Å": 1.7, "bonded": "H to 1 Al; N to 2 Al"}, "after": {"eV_against_the_top_on_the_structures_mesh": -1.22, "parting_C1–H2_Å": 5.18, "bonded": "C to 1 Al; H to 1 Al; N to 2 Al"}}, "at_the_top": {"bonds_to_the_slab_Å": {"H2–Al(s)": [1.76], "N10–Al(s)": [1.9, 1.91]}, "own_bonds_Å": {"C1–C5": 1.4, "C5–C6": 1.5, "C5–N10": 1.34}, "bader_charge_e": -1.73, "bader_charges_e": {"C1": -0.07, "C5": 0.52, "C6": 0.01, "N10": -1.76}, "work_function_eV": {"clean": 4.22, "with_it": 3.92}, "largest_move_of_a_slab_atom_Å": 0.14, "wavenumbers_cm-1": "806i 77 100 154 181 244 291 299 469 499 621 667 734 872 921 973 989 1036 1059 1318 1344 1372 1411 1428 1485 2817 2970 3019 3033 3120", "structure_Å": "C1 0.00 0.00 3.01; H2 -0.98 0.70 1.81; H3 0.86 0.57 2.65; H4 -0.45 0.35 3.94; C5 -0.19 -1.31 2.58; C6 -1.24 -2.16 3.24; H7 -0.98 -3.23 3.18; H8 -1.41 -1.89 4.28; H9 -2.20 -2.04 2.69; N10 0.32 -1.72 1.40; Al(s) -1.23 1.00 0.10; Al(s) 1.22 -0.69 0.06; Al(s) -0.29 -2.95 0.08"}}, "run_times": ["a search for a fragment's poses with the learned potential PET-MAD (94 atoms): 615 s on 16 vCPUs (AMD EPYC).", "a search for a step's saddles with the learned potential PET-MAD (94 atoms): 1,053 s on 16 vCPUs (AMD EPYC).", "rev-vdW-DF2 search for a saddle and its ends in our DFT code, with the learned potential PET-MAD choosing the steps (94 atoms): 660 s on 16 vCPUs (AMD EPYC).", "rev-vdW-DF2 relaxation of a slab in our DFT code (84 atoms): 53 s on 16 vCPUs (Intel Xeon).", "rev-vdW-DF2 single point on a slab in our DFT code, with a search for lower electronic states, 3 runs (84 to 94 atoms): 37 to 449 s each on 16 vCPUs (AMD EPYC, Intel Xeon).", "r²SCAN+rVV10 single point on a slab in our DFT code, with a search for lower electronic states, 2 runs (84 to 94 atoms): 130 to 162 s each on 16 vCPUs (AMD EPYC).", "optB88-vdW single point on a slab in our DFT code, with a search for lower electronic states, 2 runs (84 to 94 atoms): 73 to 127 s each on 16 vCPUs (Intel Xeon).", "RPBE single point on a slab in our DFT code, with a search for lower electronic states, 2 runs (84 to 94 atoms): 44 to 53 s each on 16 vCPUs (AMD EPYC, Intel Xeon).", "searches for saddles and their ends with a learned potential, and not DFT (94 atoms): 30 s on one shared H100.", "rev-vdW-DF2 force constants of an adsorbate by finite differences in our DFT code, 2 runs (94 atoms): 349 to 555 s each on 16 vCPUs (AMD EPYC)."]}